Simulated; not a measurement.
{"formula": "Sc3BO6", "space_group": "Cmc2_1", "property": "second-order optical susceptibility", "method": {"name": "r²SCAN perturbation theory to third order, for the electrons at low frequency with the ions held", "program": "The DFT code, with our own scripts for the figures over directions", "known_error": "In our tests on 17 crystals with gaps over 1.5 eV in r²SCAN, a main entry was typically 15% from the one measured with infrared light and at worst 3 times it, in NaNO₂, and small entries were far rougher."}, "notes": ["The response has local fields but no excitons, and keeps r²SCAN's own gap, which is about 4.4 eV on its k-mesh, though a mesh can miss the band edges.", "d is half of χ⁽²⁾, in Voigt's notation with x, y and z along a, b and c. Symmetry, and Kleinman's at low frequency, gives the entries that aren't listed, and all change sign in the inverted crystal.", "A powder's d is Kurtz and Perry's root mean square over orientations, which ignores phase matching. The largest d is a size, without its sign.", "Miller's ratio is the powder's d over the cube of the mean linear susceptibility.", "The remaining notes are on the crystal's structure and ground state.", "The gap in r²SCAN is typically 20 to 30% too narrow, by our tests."], "structure": {"cell": {"a": 8.159, "b": 10.212, "c": 4.84}, "sites": [["Sc", "4a", 0, 0.1021, 0], ["Sc", "8b", 0.1903, 0.3933, 0.0569], ["B", "4a", 0, 0.3044, 0.6066], ["O", "4a", 0, 0.2942, 0.3001], ["O", "4a", 0, 0.4411, 0.72], ["O", "8b", 0.1447, 0.24, 0.742], ["O", "8b", 0.1617, 0.0198, 0.281]], "relaxed_in": "r²SCAN", "starting_structure": "a calculated one from the Alexandria database"}, "values": {"powder_d_pm_per_V": 1.66, "largest_d_with_pump_and_harmonic_polarised_alike_pm_per_V": 2.75, "light_polarised_for_that_d": "along c", "d_pm_per_V": {"d33": -2.75, "d31": 1.69, "d32": 1.5}, "refractive_indices_for_light_polarised": {"along a": 2.08, "along b": 2.031, "along c": 2.077}, "miller_ratio_pm_per_V": 0.048}, "ground_state": {"method": "r²SCAN", "program": "dft", "energy_above_hull_meV_per_atom": 56, "magnetic_order": "none"}, "run_times": {"this_property": ["r²SCAN DFPT Raman tensors and χ⁽²⁾ with their ground state (20 atoms, 36 k-points, further k-points of its own for the field's response): 27 s on 16 vCPUs (AMD EPYC)."]}}